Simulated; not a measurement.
{"formula": "Sr3FeRuO7", "space_group": "I4mm", "property": "magnetic ground state among collinear orders", "method": {"name": "r²SCAN+U (U = 2.5 eV on Fe)", "program": "dft", "known_error": "On oxides and halides with a U in our tests, it told rightly whether a magnet has a net moment or is an antiferromagnet in 158 of 184, missed measured ordered moments by 0.3 μB on average, and gave an order to 10 of 11 that really have none. Its competing phases and elements may have used any of our builds. Put on one zero, their energies agreed within 0.13 meV per atom in nine of ten, but about one magnetic run in fifty ended in another state."}, "notes": ["The moments are spins alone, and a site's is that within a sphere whose radius is about 0.4 of its atom's shortest bond. That holds only a third to three quarters of a 4d or 5d ion's spin.", "A label such as O1 counts that element's sites, in the structure's order."], "caution": "Some of these results are doubtful; see the notes after them.", "structure": {"cell": {"a": 3.881, "c": 20.977}, "sites": [["Sr", "2a", 0, 0, 0], ["Sr", "2a", 0, 0, 0.1695], ["Sr", "2a", 0, 0, 0.3705], ["Fe", "2a", 0, 0, 0.5772], ["Ru", "2a", 0, 0, 0.7805], ["O", "2a", 0, 0, 0.4837], ["O", "2a", 0, 0, 0.6911], ["O", "2a", 0, 0, 0.8766], ["O", "4b", 0, 0.5, 0.0883], ["O", "4b", 0, 0.5, 0.2835]], "relaxed_in": "r²SCAN+U (U = 2.5 eV on Fe)", "starting_structure": "a calculated one from the Materials Project"}, "values": {"magnetic_order": "antiferromagnetic", "kind_of_order_is_decided_in_this_method": true, "net_moment_μB_per_formula_unit": 0.0, "site_moments_μB": {"Fe": [3.83, -3.83], "Ru": [1.32, -1.32], "O1": [0.14, -0.14], "O2": [0.28, -0.28], "O3": [0.11, -0.11]}, "list_of_orders": [{"order": "spins opposed in half of the Fe–Fe pairs at 3.90 Å, half of the Ru–Ru pairs at 3.90 Å, none of the Fe–Ru pairs at 4.16 Å and 1/4 at 6.78 Å", "energy_meV_per_magnetic_atom": -3.4}, {"order": "spins opposed in none of the Fe–Fe pairs at 3.90 Å, none of the Ru–Ru pairs at 3.90 Å, none of the Fe–Ru pairs at 4.16 Å and all at 6.78 Å", "energy_meV_per_magnetic_atom": -1.5}, {"order": "parallel spins", "energy_meV_per_magnetic_atom": 0}, {"order": "the ground state's order (spins opposed in all of the Fe–Fe pairs at 3.90 Å, all of the Ru–Ru pairs at 3.90 Å, none of the Fe–Ru pairs at 4.16 Å and half at 6.78 Å)", "energy_meV_per_magnetic_atom": 2.8}, {"order": "Fe opposed to Ru (spins opposed in none of the Fe–Fe pairs at 3.90 Å, none of the Ru–Ru pairs at 3.90 Å, all of the Fe–Ru pairs at 4.16 Å and all at 6.78 Å)", "energy_meV_per_magnetic_atom": 4.9}, {"order": "spins opposed in all of the Fe–Fe pairs at 3.90 Å, all of the Ru–Ru pairs at 3.90 Å, all of the Fe–Ru pairs at 4.16 Å and half at 6.78 Å", "energy_meV_per_magnetic_atom": 24}]}, "ground_state": {"method": "r²SCAN+U", "program": "dft", "energy_above_hull_meV_per_atom": 40}, "notes_on_the_results": {"notes": ["By their coarse meshes of k-points, the list's energies can be several meV off.", "Spins are opposed in all of the Fe–Fe pairs at 3.88 Å and in all of the Ru–Ru pairs at 3.88 Å. The spins form alternating (110) layers, 2.7 Å apart. The pairs that O bridges at over 140° are Fe–O–Fe at 3.88 Å (166°), all opposed; Ru–O–Ru at 3.88 Å (176°), all opposed; and Fe–O–Ru at 4.26 Å (180°), all parallel.", "This is the lowest state found from ten collinear starts. The list's distances and energies, per Fe or Ru atom, are from rougher runs with fewer k-points, on the structure relaxed from parallel spins. With the two compared states relaxed and with the full k-points, this state lies 22 meV per Fe or Ru atom below parallel spins. The order that is lowest in the list has no final run to set against this one, so the pattern of the opposed spins is in doubt. The list leaves out further states, from +6.2 up.", "By our own fit to the orders' energies, the couplings compete. So a non-collinear order, which this search leaves out, may be lower.", "This order ends lower than in the list, after a relaxation that strains the crystal by up to 1.3% and shifts atoms by up to 0.11 Å.", "The electrons with a U may settle in several states, and this is the lowest that a search found in this cell.", "The crystal comes out as a metal with its U, which suits insulators: a U favours moments, and an order of charges or orbitals that would open a gap can be missed.", "The ground state leaves out spin–orbit coupling, which is strong on Ru, and can change or remove the moments, and with them the order and any gap."]}}